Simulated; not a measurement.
{"formula": "Ba(ClO3)2·H2O", "space_group": "C2/c", "property": "Seebeck coefficient against doping and temperature", "of": {"carriers": "electrons"}, "method": {"name": "Boltzmann equation at a constant relaxation time, on HSE06's bands with spin–orbit coupling, as our own script fitted them to its levels and r²SCAN's", "program": "The DFT code and BoltzTraP2 26.3.1", "known_error": "In our only tests with gaps over 1 eV in r²SCAN, on three oxides and TiCoSb, whose gaps reach 2.2 eV, it fell short of all 14 measured coefficients, typically by a third."}, "notes": ["BoltzTraP2 interpolated the bands from 203 k-points that symmetry leaves distinct, and misses further points near the edges by about 1 meV.", "Each mass is that of one parabolic band with as many electrons and the same conductivity or Seebeck coefficient.", "The values without an axis are for grains of all orientations side by side. In so low a symmetry the axes are the conductivity's principal ones, which are found anew at each doping and temperature.", "While one sign of carrier conducts, the coefficient depends on how the relaxation time changes with energy, and not on its length. The second set of values has scattering in proportion to the density of states, which in doped crystals missed measurements by more, nearly always falling short, and sometimes had the wrong sign.", "Doping only moves the Fermi level in the static crystal's bands, which is crude at 10²¹ per cm³. Phonon drag and polarons are left out, and whether the crystal can be so doped or so heated isn't calculated.", "The remaining notes are on the crystal's structure and ground state.", "The gap in r²SCAN is typically 20 to 30% too narrow, by our tests."], "caution": "Some of these results are doubtful; see the notes after them.", "structure": {"cell": {"a": 12.572, "b": 7.858, "c": 8.922, "beta": 131.6}, "sites": [["Ba", "4e", 0, 0.1441, 0.25], ["H", "8f", 0.0419, 0.2715, 0.8651], ["Cl", "8f", 0.1953, 0.4755, 0.6928], ["O", "4e", 0, 0.8008, 0.25], ["O", "8f", 0.1153, 0.3605, 0.1191], ["O", "8f", 0.1523, 0.0174, 0.6364], ["O", "8f", 0.191, 0.4106, 0.5306]], "relaxed_in": "r²SCAN", "starting_structure": "a measured one from the Crystallography Open Database"}, "values": {"net_doping_per_cm3": [1e+18, 1e+19, 1e+20, 1e+21], "seebeck_coefficient_microvolt_per_K": {"300 K": [-692, -494, -299, -117], "600 K": [-764, -566, -368, -173], "900 K": [-798, -599, -401, -203]}, "seebeck_coefficient_with_scattering_by_density_of_states_microvolt_per_K": {"300 K": [-634, -437, -247, -96], "600 K": [-731, -533, -336, -150], "900 K": [-774, -576, -378, -184]}, "seebeck_coefficient_by_axis_microvolt_per_K": {"best conducting": {"300 K": [-689, -491, -294, -107], "600 K": [-749, -551, -352, -155], "900 K": [-785, -586, -388, -196]}, "second": {"300 K": [-700, -502, -307, -131], "600 K": [-783, -585, -387, -195], "900 K": [-812, -613, -415, -210]}, "third": {"300 K": [-686, -488, -295, -133], "600 K": [-779, -581, -384, -193], "900 K": [-814, -616, -417, -220]}}, "conductivity_over_relaxation_time_1e18_per_ohm_m_s": {"300 K": [0.012, 0.12, 1.2, 11], "600 K": [0.01, 0.1, 0.99, 9.2], "900 K": [0.0085, 0.085, 0.84, 7.9]}, "conductivity_over_relaxation_time_by_axis_1e18_per_ohm_m_s": {"best conducting": {"300 K": [0.022, 0.22, 2.2, 19], "600 K": [0.017, 0.17, 1.7, 15], "900 K": [0.013, 0.13, 1.3, 12]}, "second": {"300 K": [0.013, 0.13, 1.2, 11], "600 K": [0.011, 0.12, 1.1, 11], "900 K": [0.011, 0.11, 1.1, 10]}, "third": {"300 K": [0.0019, 0.019, 0.18, 1.6], "600 K": [0.0016, 0.016, 0.16, 1.5], "900 K": [0.0015, 0.015, 0.15, 1.4]}}, "fermi_level_above_the_conduction_band_bottom_eV": {"300 K": [-0.15, -0.08, -0.02, 0.06], "600 K": [-0.35, -0.23, -0.11, 0.03], "900 K": [-0.57, -0.39, -0.21, -0.01]}, "conductivity_mass_in_electron_masses": {"300 K": [2.3, 2.3, 2.4, 2.7], "600 K": [2.8, 2.8, 2.8, 3.1], "900 K": [3.3, 3.3, 3.3, 3.5]}, "seebeck_mass_in_electron_masses": {"300 K": [4.7, 4.7, 4.7, 4.4], "600 K": [4.1, 4.1, 4.0, 3.8], "900 K": [3.5, 3.5, 3.5, 3.3]}, "highest_power_factor_over_relaxation_time_1e10_W_per_m_K2_s": {"300 K": 16, "600 K": 28, "900 K": 33}, "doping_at_that_power_factor_per_cm3": {"300 K": 5e+20, "600 K": 1e+21, "900 K": 1e+21}, "seebeck_coefficient_at_that_power_factor_microvolt_per_K": {"300 K": -166, "600 K": -176, "900 K": -203}, "gap_of_these_bands_eV": 7.1}, "ground_state": {"method": "r²SCAN", "program": "dft", "energy_above_hull_meV_per_atom": 97, "magnetic_order": "none"}, "notes_on_the_results": {"notes": ["The bands are r²SCAN's, corrected by a fit to HSE06's own levels at 37 k-points. Near the edges the fit misses a point that is left out of it by about 2 meV, on average.", "The bands have a gap of 7.10 eV, against a gap of 5.81 eV in r²SCAN with spin–orbit coupling.", "Within 0.3 eV of their bottom, the conduction bands have minima at the zone-boundary point k = (0.5, 0.5, 0) (2 valleys). Here k is in the reciprocal axes of the conventional cell. Valleys with a barrier of under 15 meV between them count as one.", "The highest power factor is sought among the dopings of 10¹⁷ to 10²¹ per cm³ that give the coefficient the carriers' own sign, and leave the Fermi level within 0.5 eV of the gap. At 900 K it is still rising at one of those limits."]}, "run_times": {"this_property": ["r²SCAN+SOC single point with band energies, 6 runs (24 atoms, 3×3×3 k-mesh): from 6 s (bands at 5 k-points) to 2.1 min (bands at 100 k-points) on 16 vCPUs, summing to 5.2 min.", "Gaussian-process model of a hybrid's correction to the bands, 3 runs: 1 to 2 s each on 4 vCPUs (AMD EPYC), summing to 5 s.", "HSE06+SOC single point with band energies, 2 runs (24 atoms, 16 k-points, light settings): 68 s (bands at 12 k-points) and 3.2 min (bands at 18 k-points) on 16 vCPUs.", "BoltzTraP2, band interpolation and Boltzmann transport (24 atoms, 18 bands, 203 irreducible k-points): 4 s on 4 vCPUs (AMD EPYC).", "BoltzTraP2, band interpolation and search for valleys (24 atoms, 18 bands, 203 irreducible k-points): 1 s on 4 vCPUs (AMD EPYC).", "Together these used 2.6 vCPU-hours."]}}